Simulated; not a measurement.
{"formula": "CoN", "space_group": "F-43m", "property": "surface energy and work function", "of": {"face": "(1 1 0)", "termination": "CoN, with CoN at 1.49 Å beneath it as cut"}, "method": {"name": "r²SCAN on a slab", "program": "dft", "known_error": "In our r²SCAN tests on four faces of Fe and Ni, work functions were 0.25 to 1.0 eV too low, and Fe's mean surface energy matched measurement; other magnets' are untested."}, "notes": ["The slab was started in the crystal's magnetic order, and no other was tried at the face.", "The surface stress is rough: in our test on one face of a metal, it went from 0.8 to 1.9 N/m with the mesh and the thickness.", "The moments are sizes, for each element's outermost atoms, however deep those lie. Each is within a sphere whose radius is about 0.4 of its atom's shortest bond, so a change in that bond at the face changes the value by that alone.", "The cut breaks 15.5 Co–N (1.84 Å) bonds per nm², for the two new faces together.", "The slab is bare and stoichiometric. A learned potential (PET-OMat) chose its cut and starting positions, from which r²SCAN relaxed it, with its middle held. A reconstruction may have been missed, and no other thickness was tried.", "The remaining notes are on the crystal's structure and ground state.", "r²SCAN can give a metal moments that are too large, or that the real one lacks, and can choose the wrong order.", "r²SCAN puts the magnetic metals Cr, Fe and Co too low in energy beside many of their compounds, so this crystal's energy above the hull may be too high."], "caution": "The crystal's structure or ground state is in some doubt; see the notes after the results.", "values": {"surface_energy_J_per_m2": 1.5, "work_function_eV": 5.07, "tensile_surface_stress_averaged_over_directions_N_per_m": 1.4, "outer_atoms_move_out_from_slab_middle_A": {"N": 0.01, "Co": -0.23}, "moment_within_spheres_of_topmost_atoms_μB": {"Co": 0.61}, "their_moment_within_spheres_in_the_crystal_μB": {"Co": 1.12}}, "structure": {"cell": {"a": 4.252}, "sites": [["Co", "4a", 0, 0, 0], ["N", "4c", 0.25, 0.25, 0.25]], "relaxed_in": "r²SCAN", "starting_structure": "a calculated one from the Materials Project", "slab": {"atoms": 16, "thickness_A": 11.9, "surface_cell": {"a": 2.98, "b": 4.33, "gamma": 90.0}}}, "ground_state": {"method": "r²SCAN", "program": "dft", "energy_above_hull_meV_per_atom": 119, "magnetic_order": "antiferromagnetic"}, "notes_on_the_results": {"notes": ["Another cut of this face gives 1.61 J/m².", "The remaining notes are on the crystal's structure and ground state.", "In its magnetic order, a distortion strains the crystal by up to 1.9%, which is averaged out in the structure that is given."]}, "run_times": {"this_property": ["The learned potential PET-OMat, screening and relaxations of candidate slabs, 3 runs (at most 96 atoms): from 43 s (1 face) to 99 s (7 faces) on 16 vCPUs, summing to 3.4 min.", "r²SCAN relaxation in a fixed cell, 5 runs (spin-polarised, cell with vacuum): from 2.3 min (20 atoms, 91 k-points, 5 steps) to 23 min (44 atoms, 39 k-points, 6 steps) on 16 vCPUs (AMD EPYC), summing to 52 min.", "r²SCAN single point, 6 runs (spin-polarised): from 77 s (8 atoms, 2,926 k-points) to 24 min (44 atoms, 95 k-points, cell with vacuum) on 16 vCPUs (AMD EPYC), summing to 56 min.", "r²SCAN single point, 3 runs (4 atoms, spin-polarised): from 80 s (5,434 k-points) to 4.3 min (6,365 k-points) on 4 vCPUs (AMD EPYC), summing to 8.0 min.", "Together these used 30 vCPU-hours.", "These runs were for 5 cuts of its faces together."]}}